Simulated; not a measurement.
{"formula": "Ir3Ge", "space_group": "I4/mcm", "property": "surface energy and work function", "of": {"face": "(0 0 1)", "terminations": ["IrGe, with 2 Ir at 2.05 Å beneath it as cut", "2 Ir, with IrGe at 2.05 Å beneath it as cut"]}, "method": {"name": "r²SCAN on a slab", "program": "dft", "known_error": "In our r²SCAN tests, work functions were 0.2 eV too low on average and up to 0.7 (37 faces of 16 crystals), and five elements' mean surface energies within 21% of measurement; compounds' are untested."}, "notes": ["The surface stress is rough: in our test on one face of a metal, it went from 0.8 to 1.9 N/m with the mesh and the thickness.", "The cut breaks 28.7 Ir–Ge (2.48 to 3.11 Å) and 28.7 Ir–Ir (2.81 Å) bonds per nm², for the two new faces together.", "The slab's two sides differ, so its energy and stress are their means, and any pair of numbers is in the order of the terminations.", "The slab is bare and stoichiometric. A learned potential (PET-OMat) chose its cut and starting positions, from which r²SCAN relaxed it, with its middle held. A reconstruction may have been missed, and no other thickness was tried.", "The values leave out spin–orbit coupling."], "values": {"mean_surface_energy_J_per_m2": 2.39, "work_function_eV": [4.55, 5.34], "mean_tensile_surface_stress_averaged_over_directions_N_per_m": 3.3, "outer_atoms_move_out_from_slab_middle_A": [{"Ir": -0.11, "Ge": 0.05}, {"Ir": -0.09}]}, "structure": {"cell": {"a": 5.283, "c": 8.183}, "sites": [["Ir", "4a", 0, 0, 0.25], ["Ir", "8h", 0.1873, 0.6873, 0], ["Ge", "4b", 0, 0.5, 0.25]], "relaxed_in": "r²SCAN", "starting_structure": "a calculated one from the Open Quantum Materials Database", "slab": {"atoms": 24, "thickness_A": 12.3, "surface_cell": {"a": 5.28, "b": 5.28, "gamma": 90.0}}}, "ground_state": {"method": "r²SCAN", "program": "dft", "energy_above_hull_meV_per_atom": 71, "magnetic_order": "none"}, "run_times": {"this_property": ["The learned potential PET-OMat, first guess at the structure, which DFT may not use (8 atoms): 10 s on 4 vCPUs (AMD EPYC).", "The learned potential PET-OMat, screening and relaxations of candidate slabs, 3 runs (at most 112 atoms): from 31 s (1 face) to 3.2 min (12 faces) on 16 vCPUs (AMD EPYC), summing to 4.7 min.", "r²SCAN relaxation in a fixed cell, 5 runs (24 atoms, 49 k-points, cell with vacuum): from 33 s to 62 s (both of those: 5 steps) on 16 vCPUs, summing to 3.9 min.", "r²SCAN single point, 4 runs: from 55 s (8 atoms, 1,650 k-points) to 3.2 min (24 atoms, 110 k-points, cell with vacuum) on 4 vCPUs, summing to 6.5 min.", "r²SCAN single point, 4 runs (24 atoms, cell with vacuum): from 24 s (121 k-points) to 59 s (100 k-points) on 16 vCPUs, summing to 2.4 min.", "Together these used 3.4 vCPU-hours.", "These runs were for 5 cuts of its faces together."]}}